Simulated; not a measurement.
{"formula": "NiW3(PO4)6", "space_group": "P1", "property": "magnetic ground state among collinear orders", "method": {"name": "r²SCAN+U (U = 2.4 eV on Ni and 3 eV on W)", "program": "dft", "known_error": "On oxides and halides with a U in our tests, it told rightly whether a magnet has a net moment or is an antiferromagnet in 158 of 184, missed measured ordered moments by 0.3 μB on average, and gave an order to 10 of 11 that really have none. Its competing phases and elements may have used one too. Put on one zero, their energies agreed within 0.13 meV per atom in nine of ten, but about one magnetic run in fifty ended in another state."}, "notes": ["The moments are spins alone, and a site's is that within a sphere whose radius is about 0.4 of its atom's shortest bond. That holds only a third to three quarters of a 4d or 5d ion's spin.", "A label such as W1 counts that element's sites, in the structure's order.", "The values with spin–orbit coupling rest on a further run, with no atom moved and the spins started along c. All the others leave it out.", "The gap in r²SCAN+U may be too narrow, but a U on Mo or W can also open a gap in a crystal that is really a metal.", "The magnetic orders were compared without spin–orbit coupling, which is strong on W, and can change which is lowest.", "With a U, an order of the d orbitals can distort a crystal far more than it really does."], "caution": "Some of these results are doubtful; see the notes after them.", "values": {"magnetic_order": "ferrimagnetic", "kind_of_order_is_decided_in_this_method": false, "net_moment_μB_per_formula_unit": 0.0, "site_moments_μB": {"Ni": 1.76, "W1": -0.42, "W2": -0.45}, "with_spin_orbit": {"sizes_of_spin_moments_μB": {"Ni": 1.75, "W": {"from": 0.01, "to": 0.43}}, "net_spin_moment_μB_per_formula_unit": 0.09}, "without_it_on_the_same_k_points": {"sizes_of_spin_moments_μB": {"Ni": 1.76, "W": {"from": 0.02, "to": 0.45}}, "net_spin_moment_μB_per_formula_unit": 0.0}, "list_of_orders_from_another_structure_or_filling": [{"order": "spins opposed in all of the W–W pairs at 4.67 Å, 2/3 of the Ni–W pairs at 5.08 Å and 2/3 of the W–W pairs at 5.59 Å", "energy_meV_per_magnetic_atom": -5.8}, {"order": "spins opposed in all of the W–W pairs at 4.67 Å, 1/3 of the Ni–W pairs at 5.08 Å and 2/3 of the W–W pairs at 5.59 Å", "energy_meV_per_magnetic_atom": -5.4}, {"order": "parallel spins", "energy_meV_per_magnetic_atom": 0}, {"order": "the ground state's order (spins opposed in none of the W–W pairs at 4.67 Å, all of the Ni–W pairs at 5.08 Å and none of the W–W pairs at 5.59 Å)", "energy_meV_per_magnetic_atom": 0.7}]}, "structure": {"cell": {"a": 8.525, "b": 8.54, "c": 8.804, "alpha": 90.23, "beta": 118.53, "gamma": 119.93}, "sites": [["Ni", "1a", 0, 0, 0], ["W", "1a", 0.0025, 0.5053, 0.4963], ["W", "1a", 0.4221, 0.7126, 0.1411], ["W", "1a", 0.4276, 0.2123, 0.6481], ["P", "1a", 0.2086, 0.3844, 0.3141], ["P", "1a", 0.2123, 0.3237, 0.8211], ["P", "1a", 0.4906, 0.1113, 0.311], ["P", "1a", 0.4957, 0.8892, 0.8198], ["P", "1a", 0.9284, 0.8236, 0.3158], ["P", "1a", 0.9356, 0.6071, 0.8288], ["O", "1a", 0.0416, 0.2105, 0.1546], ["O", "1a", 0.0464, 0.1642, 0.8378], ["O", "1a", 0.0938, 0.4595, 0.3538], ["O", "1a", 0.1016, 0.5891, 0.9924], ["O", "1a", 0.1198, 0.3749, 0.6494], ["O", "1a", 0.1376, 0.989, 0.5017], ["O", "1a", 0.2818, 0.7511, 0.6348], ["O", "1a", 0.326, 0.1236, 0.1552], ["O", "1a", 0.3353, 0.3474, 0.4927], ["O", "1a", 0.3651, 0.281, 0.8062], ["O", "1a", 0.3735, 0.5112, 0.9881], ["O", "1a", 0.3869, 0.5544, 0.3025], ["O", "1a", 0.4496, 0.8606, 0.9699], ["O", "1a", 0.4559, 0.9115, 0.2783], ["O", "1a", 0.492, 0.1414, 0.488], ["O", "1a", 0.5277, 0.0861, 0.8005], ["O", "1a", 0.6751, 0.8813, 0.8463], ["O", "1a", 0.7102, 0.4386, 0.7875], ["O", "1a", 0.7192, 0.2543, 0.3582], ["O", "1a", 0.7412, 0.8335, 0.2858], ["O", "1a", 0.8787, 0.6311, 0.3488], ["O", "1a", 0.9277, 0.5435, 0.6581], ["O", "1a", 0.9626, 0.7913, 0.8459], ["O", "1a", 0.969, 0.8418, 0.1692]], "relaxed_in": "r²SCAN+U (U = 2.4 eV on Ni and 3 eV on W)", "starting_structure": "a calculated one from the Materials Project"}, "ground_state": {"method": "r²SCAN+U", "program": "dft", "energy_above_hull_meV_per_atom": 20}, "notes_on_the_results": {"notes": ["The lowest orders lie so close that the rougher and the final runs rank them differently, so the kind of order isn't decided.", "By their coarse meshes of k-points, the list's energies can be several meV off.", "The runs in the list of orders had another structure, spin state or filling of the orbitals than the ground state, so their energies don't measure the coupling of its spins.", "The crystal's relaxation began in space group R3 with 34 atoms in the primitive cell, and didn't keep that symmetry.", "Spins are parallel out to 4.73 Å, and opposed in all of the Ni–W2 pairs at 5.01 Å and in all at 5.03 Å.", "This is the lowest state found from nine collinear starts. The list's distances and energies, per magnetic atom, are from rougher runs with fewer k-points, on the structure to which parallel spins first relaxed. With the two compared states relaxed and with the full k-points, this state lies 0.9 meV per magnetic atom below parallel spins. The order that is lowest in the list ends 3.1 meV per magnetic atom above this one. The list leaves out further states, from +0.1 up. The atoms that count as magnetic here are all of the Ni and 2/3 of the W.", "Parallel spins gain 35 meV per magnetic atom by a distortion that changes the crystal's symmetry, to which an opposed order led, and the comparison allows for that.", "The electrons with a U may settle in several states, and this is the lowest that a search found in this cell. The orbitals with a U have less symmetry than the starting structure, and the atoms were free to follow."]}}